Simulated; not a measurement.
{"formula": "RhPdPtCu", "space_group": "P4mm", "property": "optical response and colour of a metal", "method": {"name": "r²SCAN", "program": "dft", "known_error": "In our tests on 21 metals, its reflectance near 633 nm missed the measured one by 4 percentage points in the median, but by 19 to 28 in copper, TiN and AuAl₂, and in an earlier test by 38 in VN."}, "notes": ["The spectrum is that of independent particles, without local fields or spin–orbit coupling. The free electrons' damping isn't calculated, but taken as 0.1 eV. The transitions between bands are smeared by 0.1 eV, and their lifetimes, which would smooth peaks and dips, are left out.", "A reflectance is a flat surface's at normal incidence, and the colour is that of its mirror reflection in daylight. They and ε are means over polarisations. The film is free-standing and has that mean ε, and the sunlight is AM1.5G. The sphere is far smaller than the wavelength, and a value for a range is a mean over photon energy.", "r²SCAN puts the filled d bands of Cu too high, so any transitions from them begin too low, in a true metal by some tenths of an eV. These are the figures of the magnetic order that is given, and can change much with that order. The plasma energy and colour can be far off if the moments are false.", "The lowest plasmon is taken as the first energy at which ε₁ rises through zero with an ε₂ under 2, or under 5 if that zero is sharp.", "The remaining notes are on the crystal's structure and ground state.", "The magnetic orders were compared without spin–orbit coupling, which is strong on Rh, and can change which is lowest.", "r²SCAN can give a metal moments that are too large, or that the real one lacks, and can choose the wrong order."], "values": {"unscreened_plasma_energy_of_free_electrons_eV": 6.15, "least_unscreened_plasma_energy_over_polarisations_eV": 5.49, "polarisation_of_plasmon_and_onset": "across c", "lowest_plasmon_eV": null, "interband_onset_eV": null, "reflectance_percent": {"450 nm": 65, "550 nm": 70, "633 nm": 73, "650 nm": 73}, "permittivity_at_633_nm": {"ε1": -18, "ε2": 24}, "interband_ε2": {"0.5 eV": 103, "0.75 eV": 83, "1 eV": 66, "1.25 eV": 47, "1.5 eV": 35, "2 eV": 23, "3 eV": 13, "5 eV": 4.9}, "plasmonic_quality_−ε1/ε2_at_633_nm": 0.73, "colour_CIELAB": {"L*": 87, "a*": 0, "b*": 4, "C*": 4}, "sunlight_absorbed_by_an_opaque_piece_percent": 26, "daylight_through_a_10_nm_film_percent": 18, "width_of_hyperbolic_range_eV": 0.0, "absorption_of_a_small_sphere_in_water_um2_per_um3": {"400 to 700 nm": 13, "700 to 1350 nm": 2.6}, "mean_interband_ε2_from_800_to_2500_nm": 65}, "structure": {"cell": {"a": 2.742, "c": 7.445}, "sites": [["Rh", "1a", 0, 0, 0], ["Pd", "1b", 0.5, 0.5, 0.2608], ["Pt", "1b", 0.5, 0.5, 0.7402], ["Cu", "1a", 0, 0, 0.4996]], "relaxed_in": "r²SCAN", "starting_structure": "a calculated one from the Alexandria database"}, "ground_state": {"method": "r²SCAN", "program": "dft", "energy_above_hull_meV_per_atom": 45, "magnetic_order": "ferromagnetic"}, "notes_on_the_results": {"notes": ["The free electrons' plasma energy is 6.15 eV (6.5 across c and 5.5 along c). The plasmon is given for light polarised across c, where the crystal conducts best. That polarisation's ε₁ first rises through zero at 8.05 eV, but with an ε₂ of 2.5 that is too damped to count as a plasmon. With such a loss a zero counts only if its width is under a fifth of its energy, and this one's width is 4.19 eV. That polarisation has no plasmon up to 24 eV.", "For light polarised across c, the ε₂ of the transitions between bands is already over 1 at 0.3 eV, the lowest energy that is looked at, so no onset is given.", "The absorption of a small sphere of it in water has no strong, clear peak between 0.5 and 5 eV, but rises to 108 μm² per μm³ by 5 eV. The sphere's plasmon needs ε₁ near −3.5 and a small ε₂.", "From 7.71 eV to 8 eV, the highest that is looked at, ε₁ is negative for one polarisation and positive for another. But to count as hyperbolic it has to be larger in size than ε₂ in both, and no such range is 0.05 eV wide. Within that stretch it comes nearest at 7.88 eV, where ε is −0.21 + 2.6i across c and 0.21 + 2.6i along c."]}, "run_times": {"this_property": ["r²SCAN single point with independent-particle optics (4 atoms, 4,624 k-points, 2,312-point k-mesh for the optics, 73 bands, k·p interpolation between the k-points, spin-polarised): 3.4 min on 4 vCPUs (Intel Xeon)."]}}